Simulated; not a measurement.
{"formula": "Ir2SnSb", "space_group": "Pmc2_1", "property": "optical response and colour of a metal", "method": {"name": "r²SCAN", "program": "dft", "known_error": "In our tests on 21 metals, its reflectance near 633 nm missed the measured one by 4 percentage points in the median, but by 19 to 28 in copper, TiN and AuAl₂, and in an earlier test by 38 in VN."}, "notes": ["The spectrum is that of independent particles, without local fields or spin–orbit coupling. The free electrons' damping isn't calculated, but taken as 0.1 eV. The transitions between bands are smeared by 0.1 eV, and their lifetimes, which would smooth peaks and dips, are left out.", "A reflectance is a flat surface's at normal incidence, and the colour is that of its mirror reflection in daylight. They and ε are means over polarisations. The film is free-standing and has that mean ε, and the sunlight is AM1.5G. The sphere is far smaller than the wavelength, and a value for a range is a mean over photon energy.", "The lowest plasmon is taken as the first energy at which ε₁ rises through zero with an ε₂ under 2, or under 5 if that zero is sharp. The strongest peak of energy loss can lie far higher. Over 8 eV ε₁ often grazes zero, so the plasmon can be many eV wide, and another zero could have counted. Its energy hasn't been tested against measurement."], "values": {"unscreened_plasma_energy_of_free_electrons_eV": 3.7, "least_unscreened_plasma_energy_over_polarisations_eV": 2.96, "polarisation_of_plasmon_and_onset": "along a", "lowest_plasmon_eV": 19.45, "interband_onset_eV": null, "reflectance_percent": {"450 nm": 45, "550 nm": 50, "633 nm": 52, "650 nm": 53}, "permittivity_at_633_nm": {"ε1": 2.0, "ε2": 19}, "interband_ε2": {"0.5 eV": 13, "0.75 eV": 15, "1 eV": 37, "1.25 eV": 31, "1.5 eV": 27, "2 eV": 19, "3 eV": 13, "5 eV": 12}, "colour_CIELAB": {"L*": 76, "a*": 0, "b*": 5, "C*": 5}, "sunlight_absorbed_by_an_opaque_piece_percent": 47, "daylight_through_a_10_nm_film_percent": 26, "width_of_hyperbolic_range_eV": 0.0, "absorption_of_a_small_sphere_in_water_um2_per_um3": {"400 to 700 nm": 13, "700 to 1350 nm": 3.9}, "mean_interband_ε2_from_800_to_2500_nm": 26}, "structure": {"cell": {"a": 3.984, "b": 6.685, "c": 5.72}, "sites": [["Ir", "2a", 0, 0.0327, 0], ["Ir", "2b", 0.5, 0.4657, 0.0075], ["Sn", "2a", 0, 0.34, 0.2966], ["Sb", "2b", 0.5, 0.1662, 0.707]], "relaxed_in": "r²SCAN", "starting_structure": "a calculated one from the Open Quantum Materials Database"}, "ground_state": {"method": "r²SCAN", "program": "dft", "energy_above_hull_meV_per_atom": 21, "magnetic_order": "none"}, "notes_on_the_results": {"notes": ["The free electrons' plasma energy is 3.70 eV (4.7 along a, 3.2 along b and 3.0 along c). The plasmon is given for light polarised along a, where the crystal conducts best. That polarisation's ε₁ first rises through zero at 0.65 eV, but with an ε₂ of 17 that is too damped to count as a plasmon. The lowest zero that is sharp, or has little loss, is the plasmon at 19.45 eV.", "Up to 8 eV, the mean ε₂ of the transitions between bands has local peaks of 36 at 1.1 eV and 13 at 5.4 eV. For light polarised along a, the ε₂ of the transitions between bands is already over 1 at 0.3 eV, the lowest energy that is looked at, so no onset is given. A clear window, in which it stays under 1 just above the plasmon, is looked for only where the plasmon lies under 5 eV.", "At 633 nm, by axis, ε is −7.7 + 18i along a, 4.6 + 28i along b and 9.1 + 12i along c. Depending on the polarisation, it reflects 62% along a, 57% along b and 39% along c, a contrast of 23 points.", "The absorption of a small sphere of it in water has no strong, clear peak between 0.5 and 5 eV, but rises to 34 μm² per μm³ by 5 eV. The sphere's plasmon needs ε₁ near −3.5 and a small ε₂.", "From 1.19 eV to 3.35 eV, ε₁ is negative for one polarisation and positive for another, and that is the widest of several such stretches. But to count as hyperbolic it has to be larger in size than ε₂ in both, and no such range is 0.05 eV wide. Within that stretch it comes nearest at 1.84 eV, where ε is −11 + 21i along a, 6.7 + 30i along b and 8.5 + 13i along c."]}, "run_times": {"this_property": ["r²SCAN single point with independent-particle optics (8 atoms, 400 k-points, 200-point k-mesh for the optics, 129 bands, k·p interpolation between the k-points): 1.9 min on 4 vCPUs (AMD EPYC)."]}}